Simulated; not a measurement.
{"formula": "BiSbTe3", "space_group": "P2/m", "property": "Bader charges", "method": {"name": "r²SCAN+rVV10, with Bader's analysis of the density", "program": "our DFT code", "known_error": "In our tests on over 100 crystals, our DFT code's and VASP's mean charges of an element differed by 0.01 e in the median, and by about 0.3 e at most, in perchlorates, where our DFT code's match a calculation with all the electrons."}, "notes": ["Sites are numbered by element in the order of the structure's list, and are given only where an element's atoms differ by 0.05 e or more.", "A Bader charge is not an oxidation state: in a salt it's usually smaller, and in an alloy it also counts how the atoms share the space.", "Our own script averages the atoms' charges, and gives any maximum of the density on a bond between two like atoms of a non-metal or metalloid to those atoms.", "The values leave out spin–orbit coupling.", "The remaining notes are on the crystal's structure and ground state.", "The ground state's two gaps alone don't show whether spin–orbit coupling has inverted the bands.", "Without spin–orbit coupling, the gap in r²SCAN+rVV10 of a compound of Pb, Bi or Po can be far wider than the real one, as it is in PbTe and Bi₂Te₃.", "With spin–orbit coupling a gap in r²SCAN+rVV10 is usually too narrow, unless the bands are inverted, so it needn't be nearer the real one than the gap without."], "values": {"mean_charges_e": {"Bi": 0.77, "Sb": 0.61, "Te": -0.46}, "charges_of_unlike_sites_e": {"Te1": -0.56, "Te2": -0.62, "Te3": -0.38, "Te4": -0.41}, "mean_basin_volumes_Å3": {"Bi": 27.0, "Sb": 26.0, "Te": 39.0}}, "structure": {"cell": {"a": 7.521, "b": 4.338, "c": 10.715, "beta": 103.49}, "sites": [["Bi", "2m", 0.3964, 0, 0.1946], ["Sb", "2n", 0.1015, 0.5, 0.8087], ["Te", "1a", 0, 0, 0], ["Te", "1e", 0.5, 0.5, 0], ["Te", "2m", 0.207, 0, 0.6467], ["Te", "2n", 0.2762, 0.5, 0.3593]], "relaxed_in": "r²SCAN+rVV10", "starting_structure": "an ordered model of a disordered alloy, made by putting other elements into a structure from the Materials Project or the Crystallography Open Database and relaxing it with the learned potential PET-OMat"}, "ground_state": {"method": "r²SCAN+rVV10", "program": "our DFT code", "energy_above_hull_meV_per_atom": 0, "magnetic_order": "none"}, "run_times": {"this_property": ["Our DFT code, r²SCAN+rVV10 single point with Bader charges (10 atoms, 120 k-points): 11 s on 16 vCPUs (AMD EPYC)."]}}